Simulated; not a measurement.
{"formula": "CrNi5Sb", "space_group": "P4/mmm", "property": "magnetic moments under pressure", "method": {"name": "r²SCAN, from cells of slightly less and more volume with the shape and atoms relaxed, at 0 K", "program": "dft", "known_error": "In our tests of r²SCAN on three strongly magnetic metals, the net moment's fall with pressure was within 12% of the measured one in two of them, but three times too small in YFe₂, and in 29 crystals whose d ln m/d ln V was 1 or more, another meta-GGA found no magnetic order in half, and typically differed by a factor of two in the rest."}, "notes": ["The values leave out spin–orbit coupling.", "The remaining notes are on the crystal's structure and ground state.", "r²SCAN puts the magnetic metals Cr, Fe and Co too low in energy beside many of their compounds, so one that has been made can seem unstable, most of all where that element is among its competing phases.", "r²SCAN can give a metal moments that are too large, or that the real one lacks, and can choose the wrong order."], "values": {"log_moment_slope_with_log_volume": 1.01, "hydrostatic_bulk_modulus_GPa": 166}, "structure": {"cell": {"a": 3.538, "c": 7.213}, "sites": [["Cr", "1a", 0, 0, 0], ["Ni", "1c", 0.5, 0.5, 0], ["Ni", "4i", 0, 0.5, 0.2431], ["Sb", "1d", 0.5, 0.5, 0.5]], "relaxed_in": "r²SCAN", "starting_structure": "a guess, made by putting other elements into a known structure and scaling its cell"}, "ground_state": {"method": "r²SCAN", "program": "dft", "energy_above_hull_meV_per_atom": 89, "magnetic_order": "ferromagnetic"}, "notes_on_the_results": {"notes": ["With 2% less and more volume (steps of 0.02 in ln V), and the shape and atoms relaxed, in the same magnetic order, the pressure changes by +3.49 and −3.15 GPa, which is a bulk modulus of 166 GPa. Each 1% of volume changes a by 0.39% and c by 0.23%.", "The integral of the spin density's size, which is 0.53 μB per atom, changes by −1.99% when squeezed and by +2.07% when stretched, so d ln m/d ln V is 1.01. The net moment changes by −0.017 and +0.017 μB per formula unit."]}, "run_times": {"this_property": ["r²SCAN relaxation in a fixed cell, 7 runs (7 atoms, 968 k-points, spin-polarised): from 7 s (1 step) to 20 s (2 steps) on 16 vCPUs, summing to 90 s."]}}